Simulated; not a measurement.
{"formula": "BaMnV2O8", "space_group": "C2/m", "property": "magnetic ground state among collinear orders", "method": {"name": "r²SCAN+U (U = 1.7 eV on Mn and 1 eV on V)", "program": "dft", "known_error": "On oxides and halides with a U in our tests, it told rightly whether a magnet has a net moment or is an antiferromagnet in 158 of 184, missed measured ordered moments by 0.3 μB on average, and gave an order to 10 of 11 that really have none. Its competing phases and elements may have used one too. Put on one zero, their energies agreed within 0.13 meV per atom in nine of ten, but about one magnetic run in fifty ended in another state."}, "notes": ["The moments are spins alone, and a site's is that within a sphere whose radius is about 0.4 of its atom's shortest bond.", "In our tests on oxides, the gap in r²SCAN with a U missed measured ones by 0.5 eV on average, and was about as often too wide as too narrow."], "caution": "Some of these results are doubtful; see the notes after them.", "structure": {"cell": {"a": 8.49, "b": 5.486, "c": 7.532, "beta": 94.38}, "sites": [["Ba", "2a", 0, 0, 0], ["Mn", "2c", 0, 0, 0.5], ["V", "4i", 0.3724, 0, 0.6981], ["O", "4i", 0.2191, 0, 0.5411], ["O", "4i", 0.3159, 0, 0.9039], ["O", "8j", 0.0125, 0.2382, 0.3203]], "relaxed_in": "r²SCAN+U (U = 1.7 eV on Mn and 1 eV on V)", "starting_structure": "a calculated one, made by putting other elements into a structure from the Materials Project or the Crystallography Open Database and relaxing it with the learned potential PET-OMat"}, "values": {"magnetic_order": "ferromagnetic", "kind_of_order_is_decided_in_this_method": false, "net_moment_μB_per_formula_unit": 3.0, "magnetisation_T": 0.2, "site_moments_μB": {"Mn": 2.55, "V": 0.04}, "list_of_orders": [{"order": "spins opposed in none of the Mn–Mn pairs at 5.05 Å, none at 5.49 Å and all at 7.53 Å", "energy_meV_per_magnetic_atom": -0.2}, {"order": "spins opposed in half of the Mn–Mn pairs at 5.05 Å, all at 5.49 Å and all at 7.53 Å", "energy_meV_per_magnetic_atom": -0.1}, {"order": "parallel spins", "energy_meV_per_magnetic_atom": 0}, {"order": "spins opposed in half of the Mn–Mn pairs at 5.05 Å, all at 5.49 Å and none at 7.53 Å", "energy_meV_per_magnetic_atom": 0.1}, {"order": "spins opposed in all of the Mn–Mn pairs at 5.05 Å, none at 5.49 Å and all at 7.53 Å", "energy_meV_per_magnetic_atom": 5.2}]}, "ground_state": {"method": "r²SCAN+U", "program": "dft", "energy_above_hull_meV_per_atom": 0}, "notes_on_the_results": {"notes": ["By their coarse meshes of k-points, the list's energies can be several meV off.", "The magnetic order is undecided, since the lowest states are too close to rank with confidence. One of them has opposed spins and no net moment, and the values are for another.", "No state is clearly lower than this one, of those found from eight collinear starts. The list's distances and energies, per Mn, are from rougher runs with fewer k-points, on the structure relaxed from parallel spins. With the two compared states relaxed and with the full k-points, the lowest of them lies 0.1 meV per Mn below this state, which is too little to count. The gap depends on the order: in r²SCAN+U and on the same k-points, another state, with opposed spins and no net moment, has a gap that is 0.08 eV wider. The list leaves out further states, from +2.5 up."]}}